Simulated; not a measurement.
{"formula": "LiCe4Ge4", "space_group": "Pnma", "property": "magnetic ground state among collinear orders", "method": {"name": "r²SCAN", "program": "dft", "known_error": "On compounds of Ce, Yb and the actinides in our tests, it told rightly whether a magnet has a net moment or is an antiferromagnet in 29 of 41, and gave moments to 30 of 43 that have no magnetic order. Its competing phases and elements may have used any of our builds. Put on one zero, their energies agreed within 0.13 meV per atom in nine of ten, but about one magnetic run in fifty ended in another state."}, "notes": ["The moments are spins alone, and a site's is that within a sphere whose radius is about 0.4 of its atom's shortest bond.", "A label such as Ce1 counts that element's sites, in the structure's order.", "The polarisation is averaged over about 0.1 eV.", "r²SCAN leaves the 4f electron of trivalent Ce at the Fermi level, which can make an insulator a metal. A partly filled 4f shell has several states in r²SCAN, and a calculation can end in one that is up to 0.1 eV per atom above the lowest.", "r²SCAN can give a metal moments that are too large, or that the real one lacks, and can choose the wrong order.", "The moment on Ce is the spin alone, without the orbital moment, which opposes the spin and is usually larger."], "caution": "Some of these results are doubtful; see the notes after them.", "values": {"magnetic_order": "ferromagnetic", "kind_of_order_is_decided_in_this_method": true, "net_moment_μB_per_formula_unit": 4.96, "magnetisation_T": 0.25, "site_moments_μB": {"Ce1": 1.07, "Ce2": 1.01, "Ge1": -0.03}, "spin_polarisation_at_fermi_level_percent": 76, "list_of_orders": [{"order": "parallel spins", "energy_meV_per_magnetic_atom": 0}, {"order": "spins opposed in none of the Ce2–Ce2 pairs at 3.70 Å, all of the Ce1–Ce2 pairs at 3.91 Å, none at 3.99 Å and all of the Ce1–Ce1 pairs at 4.31 Å", "energy_meV_per_magnetic_atom": 10.5}, {"order": "spins opposed in none of the Ce2–Ce2 pairs at 3.70 Å, half of the Ce1–Ce2 pairs at 3.91 Å, half at 3.99 Å and none of the Ce1–Ce1 pairs at 4.31 Å", "energy_meV_per_magnetic_atom": 10.9}, {"order": "spins opposed in all of the Ce2–Ce2 pairs at 3.70 Å, half of the Ce1–Ce2 pairs at 3.91 Å, half at 3.99 Å and none of the Ce1–Ce1 pairs at 4.31 Å", "energy_meV_per_magnetic_atom": 13.8}]}, "structure": {"cell": {"a": 7.493, "b": 15.227, "c": 8.086}, "sites": [["Li", "4c", 0.1653, 0.25, 0.0369], ["Ce", "8d", 0.021, 0.5998, 0.6877], ["Ce", "8d", 0.173, 0.6285, 0.1824], ["Ge", "4c", 0.019, 0.25, 0.5755], ["Ge", "4c", 0.2752, 0.25, 0.3701], ["Ge", "8d", 0.1576, 0.0353, 0.972]], "relaxed_in": "r²SCAN", "starting_structure": "a calculated one from the Materials Project"}, "ground_state": {"method": "r²SCAN", "program": "dft", "energy_above_hull_meV_per_atom": 0}, "notes_on_the_results": {"notes": ["By their coarse meshes of k-points, the list's energies can be several meV off.", "This is the lowest state found from 19 collinear starts. The list's distances and energies, per Ce, are from rougher runs with fewer k-points, on the structure relaxed from parallel spins. With the full k-points, and relaxed only where that promised a gain, the best other state (spins opposed in none of the Ce2–Ce2 pairs at 3.70 Å, half of Ce1–Ce2 at 3.91 Å, half at 3.99 Å and all of Ce1–Ce1 at 4.31 Å) lies 9.9 meV per Ce higher. The list leaves out further states, from +13.0 up.", "The minority spin has a gap of 0.31 eV, with the Fermi level within 0.05 eV of its upper edge."]}}